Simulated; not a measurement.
{"formula": "BaGeMoO6", "space_group": "P312", "property": "elastic stiffness", "method": {"name": "r²SCAN, from the stresses under strains of about 1% with the atoms relaxed, at 0 K", "program": "dft", "known_error": "In our tests of r²SCAN on semiconductors and insulators without moments, the bulk modulus was typically 6% from the measured one (167 crystals), and the shear modulus 4%, mostly too high (57)."}, "notes": ["The constants are the independent ones, in Voigt's notation, with x along a and y in the plane of a and b.", "The first three moduli are a polycrystal's, as Hill's means of Reuss's and Voigt's bounds, and they give the sound speeds and the Debye temperature. The hydrostatic bulk modulus is a single crystal's, in the limit of zero pressure. The minimum conductivity is Cahill's estimate of what vibrations alone would carry in the same solid fully disordered, at high temperature, and isn't the crystal's.", "An elastically stable crystal can still have unstable vibrations.", "The remaining notes are on the crystal's structure and ground state.", "The gap in r²SCAN is typically 20 to 30% too narrow, by our tests."], "caution": "Some of these results are doubtful; see the notes after them.", "values": {"bulk_modulus_GPa": 102, "shear_modulus_GPa": 38.2, "young_modulus_GPa": 102, "poisson_ratio": 0.33, "elastically_stable": true, "elastic_constants_GPa": {"C11": 216, "C12": 118, "C13": 54.1, "C33": 112, "C44": 33.7, "C15": 21.2}, "density_g_per_cm3": 5.12, "hydrostatic_bulk_modulus_GPa": 92.6, "bulk_modulus_bounds_GPa": [92.6, 111], "shear_modulus_bounds_GPa": [31.7, 44.6], "universal_anisotropy_index": 2.2, "bulk_over_shear_modulus": 2.66, "young_moduli_along_x_y_z_GPa": [115, 115, 94.9], "linear_compressibilities_along_x_y_z_per_TPa": [1.84, 1.84, 7.13], "longitudinal_sound_speed_km_per_s": 5.46, "transverse_sound_speed_km_per_s": 2.73, "mean_sound_speed_km_per_s": 3.06, "debye_temperature_K": 374, "minimum_lattice_thermal_conductivity_W_per_m_K": 1.0}, "structure": {"cell": {"a": 5.135, "c": 5.71}, "sites": [["Ba", "1a", 0, 0, 0], ["Ge", "1d", "1/3", "2/3", 0.5], ["Mo", "1f", "2/3", "1/3", 0.5], ["O", "6l", 0.003, 0.3997, 0.3106]], "relaxed_in": "r²SCAN", "starting_structure": "a calculated one from the Alexandria database"}, "ground_state": {"method": "r²SCAN", "program": "dft", "energy_above_hull_meV_per_atom": 130, "magnetic_order": "none"}, "notes_on_the_results": {"notes": ["The crystal is so anisotropic that its polycrystal's shear modulus, and what follows from that, is only a rough guide."]}, "run_times": {"this_property": ["r²SCAN relaxation in a fixed cell for the elastic constants, 4 runs (9 atoms, 150 k-points): from 12 s to 16 s (both of those: 6 steps) on 16 vCPUs (Intel Xeon), summing to 53 s.", "r²SCAN relaxation in a fixed cell for the elastic constants (9 atoms, 150 k-points, 2 steps): 22 s on 4 vCPUs (Intel Xeon).", "Together these used 16 vCPU-minutes."]}}